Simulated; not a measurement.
{"formula": "Ti6ZnSb", "space_group": "P-6m2", "property": "magnetic ground state among collinear orders", "method": {"name": "r²SCAN", "program": "dft", "known_error": "On metals with no moment on V to Ni or in an f shell in our tests, it told rightly whether a magnet has a net moment or is an antiferromagnet in 4 of 7, gave moments to 7 of 18 that have no magnetic order, and made weak magnets' moments several times too large. Its competing phases and elements may have used any of our builds. Put on one zero, their energies agreed within 0.13 meV per atom in nine of ten, but about one magnetic run in fifty ended in another state."}, "notes": ["The moments are spins alone, and a site's is that within a sphere whose radius is about 0.4 of its atom's shortest bond.", "A label such as Ti1 counts that element's sites, in the structure's order.", "The values with spin–orbit coupling rest on a further run, with no atom moved and the spins started along c. All the others leave it out."], "caution": "Some of these results are doubtful; see the notes after them.", "values": {"magnetic_order": "antiferromagnetic", "kind_of_order_is_decided_in_this_method": false, "net_moment_μB_per_formula_unit": 0.0, "site_moments_μB": {"Ti1": [0.41, -0.41, 0.03, -0.03], "Ti2": [0.42, -0.42, 0.05, -0.05]}, "with_spin_orbit": {"sizes_of_spin_moments_μB": {"Ti": {"from": 0.04, "to": 0.45}}}, "without_it_on_the_same_k_points": {"sizes_of_spin_moments_μB": {"Ti": {"from": 0.04, "to": 0.45}}}, "list_of_orders": [{"order": "the ground state's order (spins opposed in all of the Ti1–Ti2 pairs at 4.07 Å and none at 4.09 Å)", "energy_meV_per_magnetic_atom": -1.7}, {"order": "no moments", "energy_meV_per_magnetic_atom": 0}]}, "structure": {"cell": {"a": 5.765, "c": 4.703}, "sites": [["Ti", "3j", 0.4998, 0.5002, 0], ["Ti", "3k", 0.8349, 0.1651, 0.5], ["Zn", "1a", 0, 0, 0], ["Sb", "1d", "1/3", "2/3", 0.5]], "relaxed_in": "r²SCAN", "starting_structure": "a calculated one from the Alexandria database"}, "ground_state": {"method": "r²SCAN", "program": "dft", "energy_above_hull_meV_per_atom": 29}, "notes_on_the_results": {"notes": ["By their coarse meshes of k-points, the list's energies can be several meV off.", "The magnetic order is undecided, since the lowest states are too close to rank with confidence. The values are for one of them. Spins are opposed in all of the Ti1–Ti2 pairs at 4.07 Å and in none at 4.09 Å. The spins form alternating (110) layers, 2.9 Å apart. Only some starts reach its moments, and DFT often gives such a metal moments that the real one lacks, so this one's may not be real.", "This is the lowest state found from nine collinear starts. The list's distances and energies, per magnetic atom, are from rougher runs with fewer k-points, on the structure relaxed from parallel spins. With the full k-points, and relaxed only where that promised a gain, this state lies 1.3 meV per magnetic atom below the state without moments. Relaxing this order promised next to no gain, so its structure is the one to which the parallel start relaxed. The atoms that count as magnetic here are 1/3 of the Ti."]}}